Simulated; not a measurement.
{"formula": "La5Ir2In", "space_group": "I4/mcm", "property": "magnetic moments under pressure", "method": {"name": "r²SCAN, from cells of slightly less and more volume with the shape and atoms relaxed, at 0 K", "program": "dft", "known_error": "In our tests of r²SCAN on three strongly magnetic metals, the net moment's fall with pressure was within 12% of the measured one in two of them, but three times too small in YFe₂, and in 29 crystals whose d ln m/d ln V was 1 or more, another meta-GGA found no magnetic order in half, and typically differed by a factor of two in the rest."}, "notes": ["The values leave out spin–orbit coupling."], "caution": "Some of these results are doubtful; see the notes after them.", "values": {"log_moment_slope_with_log_volume": null, "hydrostatic_bulk_modulus_GPa": 47.0}, "structure": {"cell": {"a": 8.115, "c": 14.409}, "sites": [["La", "4c", 0, 0, 0], ["La", "16l", 0.1615, 0.6615, 0.1303], ["Ir", "8h", 0.3604, 0.8604, 0], ["In", "4a", 0, 0, 0.25]], "relaxed_in": "r²SCAN", "starting_structure": "a guess, made by putting other elements into another crystal's structure, and relaxing or resizing it with learned potentials"}, "ground_state": {"method": "r²SCAN", "program": "dft", "energy_above_hull_meV_per_atom": 0, "magnetic_order": "ferromagnetic"}, "notes_on_the_results": {"notes": ["With 2% less and more volume (steps of 0.02 in ln V), and the shape and atoms relaxed, in the same magnetic order, the pressure changes by +0.98 and −0.90 GPa, which is a bulk modulus of 47.0 GPa. Each 1% of volume changes a by 0.22% and c by 0.56%.", "The integral of the spin density's size, which is 0.13 μB per atom, changes by −5.71% when squeezed and by +1.65% when stretched. Those make no single slope, as where the spin state changes. The squeezed side alone gives a d ln m/d ln V of 2.85 and the stretched side 0.83, and neither counts as a result.", "In this method a strain lowers the structure's energy, so it is mechanically unstable, and these results are for it with its symmetry kept.", "The remaining notes are on the crystal's structure and ground state.", "DFT often gives a metal weak moments that the real one lacks, so this one's may not be real."]}, "run_times": {"this_property": ["r²SCAN relaxation in a fixed cell, 5 runs (16 atoms, 200 k-points, spin-polarised): from 93 s (1 step) to 4.2 min (4 steps) on 16 vCPUs (Intel Xeon), summing to 11 min."]}}